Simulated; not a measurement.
{"film": "amorphous In–Ga–Zn oxide (In:Ga:Zn = 2:1:2)", "defect": "none", "method": "Plane-wave PAW DFT in VASP 6.6.1, with the potentials In_d, Ga_d_GW, Zn, O and H, at 450 eV, in a periodic amorphous cell of about 72 metal atoms, made self-consistent at the one k-point (¼, ¼, ¼). Each run begins with a rough one in PBEsol, which in a charged cell gives a BRMIX warning, as it starts from neutral atoms. Every run is a single point at a structure that r²SCAN relaxed in our DFT code, in a cell that a learned potential had quenched. r²SCAN and LAK are meta-GGAs, and HSE06 is a screened hybrid. A quadrupole coupling, as NMR sees it, is C_Q = eQV_zz/h, where V_zz is the largest principal value in size of the electric field gradient at the nucleus, with the atoms at rest and no spin. η is that tensor's asymmetry, from 0 to 1, and near 1 the sign of C_Q means little. Q is 2.85783 for ²H, −25.58 for ¹⁷O, 772 for ¹¹⁵In, 107 for ⁷¹Ga and 122 for ⁶⁷Zn, in mb (Pyykkö, Mol. Phys. 116, 1328, 2018), the last good to 8%. The cores are frozen, so their polarisation is left out. Semicore r²SCAN frees the s and p shells under the metals' d shells, with their _sv_GW potentials at 520 eV. In, Ga and Zn count as bonded to O within 2.65, 2.35 and 2.5 Å, and to H within 2.45, 2.2 and 2.25, and H to O within 1.3.", "film's_making": "The film is modelled by 7 cubic, periodic and stoichiometric cells of 161 atoms, with no surface and no hydrogen of their own. A learned potential cooled each from a melt, at 10 K/ps from 1,900 to 700 K, at no pressure. 1 more of this film's cells was dropped for beginning to crystallise. r²SCAN relaxed the cells to zero pressure, though a cube keeps a shear stress of about 1 GPa, and aged them: it put a vacancy (neutral, and +2) or a proton at each O, or a hydride beside each metal atom, relaxed, undid that and relaxed again, and kept any form that was over 0.04 eV lower with no O–O or metal–metal bond. A wider search can still find lower ones. A sputtered or ALD film isn't made so, and its structure may differ.", "known_errors": "Against PySCF's r²SCAN with all electrons in 11 small molecules, the gradients at In, Ga and Zn were on average 10 to 12% too small with the usual potentials, and 2 to 4% with semicore ones, which free the next s and p shells. With either they were about 4% too small at O, and 3% too large at H. In four cells of amorphous InGaZnO₄, semicore potentials raised In's by 10%, Ga's by 9% and Zn's by 4%. No value here is corrected for that. In five defects' cells with the usual potentials, a cutoff of 600 eV or four k-points moved an element's in r²SCAN by under 1% on average. No larger cell was tried, and no second code has repeated a film.", "lab_check": "Against seven measured couplings of Zn, Ga and O in crystalline oxides and hydroxides, r²SCAN's median miss was 20%, which misses our bar of 15%, LAK's 20% and HSE06's 18%. r²SCAN's were 20 to 26% too small at three Ga, 43% at the one Zn, and up to 17% too large at three O. With semicore potentials, which we tried afterwards, its median miss was 18%. We found none at In or H, or in a film.", "series": "Quadrupole couplings: perfect cells of amorphous In–Ga–Zn oxide (In:Ga:Zn = 2:1:2)", "cell": {"name": "cell 6", "atoms": "In28 Ga14 Zn28 O91", "side_Å": 12.82, "film's_density_g/cm³": 6.03}, "¹¹⁵In": {"columns": "the atom (and its neighbours), its shortest and longest bonds in Å, C_Q in MHz in r²SCAN, LAK, HSE06 and semicore r²SCAN, and η in r²SCAN", "rows": ["0 (5 O) 2.08 2.19 -54 -54 -57 -60 0.65", "1 (6 O) 2.13 2.28 -101 -99 -107 -113 0.48", "2 (5 O) 2.05 2.39 255 252 271 283 0.76", "3 (5 O) 2.04 2.20 248 244 264 272 0.60", "4 (4 O) 1.99 2.10 -225 -222 -242 251 0.99", "5 (5 O) 2.15 2.27 196 193 207 224 0.79", "6 (5 O) 2.07 2.24 254 250 268 278 0.55", "7 (6 O) 2.04 2.24 -206 -206 -218 -221 0.50", "8 (5 O) 2.03 2.46 -311 -309 -328 -328 0.59", "9 (6 O) 2.10 2.58 159 157 165 175 0.56", "10 (6 O) 2.05 2.43 -310 -309 -325 -317 0.46", "11 (5 O) 2.08 2.57 249 247 262 267 0.99", "12 (6 O) 2.12 2.35 93 93 99 101 0.48", "13 (5 O) 2.08 2.25 124 122 131 146 0.52", "14 (6 O) 2.14 2.41 -143 -140 -153 -161 0.85", "15 (4 O) 2.00 2.10 -245 -241 -263 -271 0.84", "16 (5 O) 2.04 2.12 232 231 243 250 0.30", "17 (5 O) 2.13 2.16 -183 -181 -195 -200 0.40", "18 (4 O) 2.00 2.10 243 239 258 274 0.53", "19 (6 O) 2.14 2.21 -104 -102 -110 -111 0.29", "20 (4 O) 2.03 2.18 235 232 251 252 0.73", "21 (5 O) 2.06 2.23 -253 -249 -267 -268 0.51", "22 (6 O) 2.12 2.31 -95 -95 -103 -108 0.41", "23 (6 O) 2.10 2.33 216 213 227 232 0.15", "24 (5 O) 2.09 2.23 79 79 83 99 0.29", "25 (6 O) 2.10 2.56 225 223 236 241 0.30", "26 (5 O) 2.09 2.25 159 156 168 176 0.85", "27 (6 O) 2.07 2.63 -106 -106 -111 -121 0.66"], "mean_size_of_C_Q_MHz": {"all": {"r²SCAN": 189, "LAK": 187, "HSE06": 200, "semicore r²SCAN": 207}, "the 4 with 4 O": {"r²SCAN": 237, "LAK": 234, "HSE06": 253, "semicore r²SCAN": 262}, "the 13 with 5 O": {"r²SCAN": 200, "LAK": 197, "HSE06": 211, "semicore r²SCAN": 219}, "the 11 with 6 O": {"r²SCAN": 160, "LAK": 158, "HSE06": 169, "semicore r²SCAN": 173}}}, "⁷¹Ga": {"columns": "the atom (and its neighbours), its shortest and longest bonds in Å, C_Q in MHz in r²SCAN, LAK, HSE06 and semicore r²SCAN, and η in r²SCAN", "rows": ["28 (4 O) 1.81 1.86 -12.0 -12.0 -12.6 -13.2 0.33", "29 (5 O) 1.82 2.22 34.9 35.2 36.0 37.6 0.38", "30 (4 O) 1.80 1.88 -15.9 -16.0 -16.7 -17.5 0.50", "31 (4 O) 1.80 1.89 15.5 15.5 16.2 16.7 0.97", "32 (5 O) 1.88 2.02 27.5 27.7 28.5 30.4 0.30", "33 (4 O) 1.80 1.89 10.4 10.3 10.8 11.6 0.83", "34 (5 O) 1.84 2.10 -21.7 -22.0 -22.6 -23.7 0.74", "35 (4 O) 1.83 1.91 -14.1 -14.1 -14.8 -15.8 0.81", "36 (4 O) 1.83 1.90 17.8 17.9 18.4 19.9 0.64", "37 (4 O) 1.80 1.89 17.9 18.0 18.6 19.8 0.65", "38 (5 O) 1.88 2.05 -13.2 -13.2 -13.7 -14.7 0.76", "39 (4 O) 1.80 1.98 28.7 28.9 29.9 31.1 0.59", "40 (5 O) 1.90 2.00 12.0 12.0 12.5 13.5 0.73", "41 (4 O) 1.80 1.86 -16.0 -16.0 -16.7 -17.2 0.82"], "mean_size_of_C_Q_MHz": {"all": {"r²SCAN": 18.4, "LAK": 18.5, "HSE06": 19.1, "semicore r²SCAN": 20.2}, "the 9 with 4 O": {"r²SCAN": 16.5, "LAK": 16.5, "HSE06": 17.2, "semicore r²SCAN": 18.1}, "the 5 with 5 O": {"r²SCAN": 21.8, "LAK": 22.0, "HSE06": 22.7, "semicore r²SCAN": 24.0}}}, "⁶⁷Zn": {"columns": "the atom (and its neighbours), its shortest and longest bonds in Å, C_Q in MHz in r²SCAN, LAK, HSE06 and semicore r²SCAN, and η in r²SCAN", "rows": ["42 (4 O) 1.92 2.03 -17.5 -17.8 -18.5 -18.7 0.54", "43 (5 O) 1.98 2.49 25.7 26.3 25.9 27.6 0.27", "44 (4 O) 1.88 2.01 -18.0 -18.1 -18.6 -18.7 0.81", "45 (4 O) 1.93 2.00 10.8 11.0 11.1 10.9 0.45", "46 (4 O) 1.93 2.02 16.5 16.8 16.8 16.6 0.73", "47 (4 O) 1.91 2.02 -18.7 -19.0 -19.7 -18.8 0.62", "48 (4 O) 1.91 2.01 22.6 22.9 22.8 22.7 0.85", "49 (4 O) 1.91 2.08 18.4 18.8 18.7 19.0 0.77", "50 (5 O) 1.98 2.25 14.9 15.2 15.1 15.6 0.39", "51 (4 O) 1.89 2.09 21.0 21.4 21.8 21.7 0.81", "52 (4 O) 1.95 2.07 13.6 13.8 13.8 14.1 0.33", "53 (5 O) 1.90 2.23 25.8 26.4 26.2 26.8 0.83", "54 (4 O) 1.94 2.01 11.2 11.5 11.4 11.8 0.09", "55 (4 O) 1.93 2.03 -15.8 -16.1 -16.7 -16.7 0.38", "56 (5 O) 1.91 2.22 28.5 29.1 28.7 29.5 0.78", "57 (5 O) 1.97 2.23 -18.9 -19.3 -19.7 -20.0 0.81", "58 (4 O) 1.93 2.03 18.5 18.9 18.7 19.2 0.52", "59 (4 O) 1.92 2.08 -18.6 -18.8 -19.4 -19.4 0.09", "60 (4 O) 1.98 2.10 6.8 7.0 7.2 7.4 0.23", "61 (4 O) 1.92 2.07 -16.6 -16.8 -17.2 -16.9 0.89", "62 (4 O) 1.93 2.04 21.0 21.4 21.5 21.5 0.89", "63 (4 O) 1.91 2.02 15.6 15.8 15.9 16.8 0.26", "64 (4 O) 1.87 2.17 33.3 34.0 33.7 34.5 0.46", "65 (4 O) 1.86 2.02 -23.0 -23.0 -24.3 -22.9 0.55", "66 (4 O) 1.96 2.00 11.9 12.2 12.0 12.3 0.75", "67 (4 O) 1.91 2.02 17.7 18.0 18.3 17.3 0.54", "68 (4 O) 1.98 2.11 26.1 26.6 26.5 27.1 0.11", "69 (4 O) 1.89 2.05 -25.7 -26.1 -26.8 -26.9 0.42"], "mean_size_of_C_Q_MHz": {"all": {"r²SCAN": 19.0, "LAK": 19.3, "HSE06": 19.5, "semicore r²SCAN": 19.7}, "the 23 with 4 O": {"r²SCAN": 18.2, "LAK": 18.5, "HSE06": 18.8, "semicore r²SCAN": 18.8}, "the 5 with 5 O": {"r²SCAN": 22.8, "LAK": 23.2, "HSE06": 23.1, "semicore r²SCAN": 23.9}}}, "¹⁷O": {"columns": "the atom (and its neighbours), its shortest and longest bonds in Å, C_Q in MHz in r²SCAN, LAK, HSE06 and semicore r²SCAN, and η in r²SCAN", "rows": ["70 (In2Zn2) 1.89 2.15 2.31 2.20 2.42 2.31 0.55", "71 (InGaZn) 1.85 2.07 5.14 4.70 5.40 5.14 0.41", "72 (In3Zn) 1.94 2.28 -2.26 -2.17 -2.34 -2.25 0.66", "73 (Ga2Zn) 1.84 1.93 4.69 4.39 4.90 4.70 0.42", "74 (InGaZn) 1.83 2.11 4.52 4.11 4.73 4.52 0.54", "75 (GaZn2) 1.80 1.96 4.16 3.77 4.35 4.17 0.41", "76 (In2GaZn) 1.85 2.58 3.64 3.44 3.79 3.64 0.69", "77 (InGa2) 1.86 2.08 5.57 5.18 5.81 5.58 0.25", "78 (InZn3) 1.96 2.16 3.26 2.99 3.39 3.27 0.38", "79 (In2Zn) 1.93 2.20 5.64 5.16 5.95 5.64 0.52", "80 (In2Zn) 1.98 2.14 4.82 4.44 5.12 4.83 0.69", "81 (In3Zn) 1.97 2.23 -1.85 -1.74 -1.96 -1.83 0.92", "82 (InGaZn) 1.86 2.07 5.75 5.34 5.97 5.75 0.49", "83 (Ga2Zn2) 1.91 2.25 3.15 2.98 3.24 3.14 0.92", "84 (In2Zn2) 2.03 2.13 -2.80 2.66 -2.95 -2.79 0.99", "85 (InGaZn) 1.84 2.17 4.74 4.51 4.88 4.72 0.39", "86 (In3Ga) 2.01 2.23 1.86 1.78 1.91 1.85 0.73", "87 (In3Zn) 2.01 2.24 -2.35 -2.19 -2.50 -2.33 0.92", "88 (In2GaZn) 1.90 2.19 -1.24 -1.25 1.29 -1.26 0.85", "89 (In2Zn2) 1.99 2.19 1.64 1.62 1.72 1.63 0.56", "90 (In2Ga) 1.91 2.15 -2.80 -2.64 -2.95 -2.79 0.94", "91 (InGaZn2) 1.84 2.21 -2.33 -2.17 -2.48 -2.34 0.11", "92 (InGaZn2) 1.91 2.19 1.99 1.94 2.06 2.01 0.67", "93 (In2Zn) 2.01 2.10 -4.37 -4.08 -4.63 -4.36 0.90", "94 (In3) 2.10 2.15 2.95 2.72 3.15 2.96 0.19", "95 (In3Ga) 1.87 2.35 -4.46 -4.26 -4.60 -4.47 0.67", "96 (Zn4) 1.92 1.98 -1.46 -1.47 -1.47 -1.45 0.66", "97 (InGa2) 1.86 2.12 4.30 4.05 4.48 4.31 0.64", "98 (In2Zn) 1.93 2.11 6.02 5.57 6.30 6.02 0.61", "99 (InZn2) 1.86 2.10 3.35 3.02 3.56 3.36 0.13", "100 (InZn3) 1.91 2.06 2.87 2.67 3.01 2.85 0.76", "101 (InGaZn2) 1.97 2.16 2.89 2.72 3.03 2.87 0.75", "102 (InZn3) 1.97 2.14 1.73 -1.57 1.87 1.72 0.91", "103 (In3Zn) 2.02 2.24 2.45 2.31 2.60 2.46 0.31", "104 (In3) 2.07 2.12 4.99 4.61 5.29 4.98 0.13", "105 (InGa2) 1.84 2.05 4.08 -3.94 4.28 4.08 0.99", "106 (In2Zn2) 1.93 2.25 2.07 1.96 2.15 2.06 0.17", "107 (In2Zn2) 2.02 2.56 4.01 3.70 4.24 4.01 0.81", "108 (In2Zn) 1.87 2.08 4.47 4.04 4.76 4.46 0.77", "109 (Ga2Zn) 1.83 2.00 4.75 4.35 4.99 4.77 0.39", "110 (GaZn3) 1.86 2.02 1.33 1.20 1.44 1.34 0.41", "111 (InGaZn) 1.81 2.11 4.71 4.23 4.95 4.71 0.76", "112 (InGaZn2) 1.85 2.23 -2.81 -2.73 -2.89 -2.81 0.15", "113 (Ga2Zn2) 1.90 2.05 -2.37 -2.28 -2.42 -2.37 0.74", "114 (In3Zn) 2.09 2.49 4.76 4.51 4.99 4.75 0.25", "115 (In2Zn) 2.01 2.06 3.74 3.42 3.88 3.72 0.61", "116 (GaZn2) 1.91 1.97 -1.88 -1.82 -1.95 -1.90 0.41", "117 (In2Zn) 1.97 2.09 4.30 4.03 4.48 4.29 0.71", "118 (InZn2) 1.91 1.99 5.20 4.76 5.48 5.19 0.63", "119 (InGaZn) 1.83 2.16 4.94 4.60 5.13 4.94 0.85", "120 (In3Zn) 1.98 2.24 1.39 1.34 1.46 1.37 0.80", "121 (In2Ga) 1.85 2.07 4.79 4.50 5.03 4.78 0.38", "122 (In2Ga) 1.85 2.16 4.56 4.18 4.84 4.57 0.48", "123 (In2Ga) 1.88 2.20 4.10 3.79 4.34 4.10 0.59", "124 (InGaZn2) 1.88 2.25 3.23 3.02 3.41 3.24 0.81", "125 (In3Zn) 1.96 2.19 1.97 1.88 2.00 1.95 0.74", "126 (InGaZn2) 1.87 2.57 -2.78 -2.66 -2.92 -2.80 0.71", "127 (InGa2) 1.89 2.17 3.71 3.34 4.00 3.73 0.65", "128 (GaZn2) 1.80 1.95 3.68 -3.43 3.87 3.69 0.99", "129 (In2Zn) 1.92 2.13 2.85 2.56 3.07 2.85 0.46", "130 (In2Ga) 1.82 2.18 4.67 4.29 5.00 4.68 0.41", "131 (In2Ga2) 1.84 2.23 2.34 2.14 2.47 2.33 0.63", "132 (In4) 2.16 2.21 2.08 2.01 2.15 2.06 0.40", "133 (In3Zn) 1.96 2.63 5.02 4.61 5.28 5.01 0.40", "134 (In3Zn) 2.10 2.24 2.18 2.00 2.35 2.18 0.47", "135 (In2Zn) 1.92 2.14 4.50 4.19 4.73 4.50 0.33", "136 (InZn3) 1.96 2.10 2.69 2.61 2.74 2.67 0.45", "137 (In2Ga2) 1.98 2.33 1.81 1.76 1.89 1.81 0.27", "138 (In3Zn) 1.99 2.26 -2.40 -2.21 -2.62 -2.42 0.61", "139 (In2GaZn) 1.94 2.18 -1.97 -1.88 -2.08 -1.99 0.38", "140 (In3Zn) 2.06 2.23 -3.46 -3.23 -3.68 -3.44 0.73", "141 (GaZn3) 1.89 2.22 -2.02 -1.95 -2.08 -2.02 0.74", "142 (In2GaZn) 2.00 2.43 -3.58 -3.40 -3.75 -3.58 0.67", "143 (In3Zn) 2.03 2.41 2.18 2.03 2.25 2.16 0.41", "144 (InGaZn2) 1.80 2.23 -2.64 -2.49 -2.79 -2.67 0.86", "145 (InGaZn2) 1.88 2.22 -0.98 -0.91 -1.07 -1.00 0.71", "146 (In3Zn) 2.01 2.28 2.53 2.35 2.71 2.53 0.59", "147 (Ga2Zn) 1.80 2.00 6.81 6.46 6.96 6.81 0.64", "148 (GaZn2) 1.80 1.98 5.17 4.79 5.35 5.17 0.46", "149 (In2Zn) 1.90 2.04 4.26 3.70 4.54 4.26 0.39", "150 (InGaZn2) 1.84 2.39 4.28 4.11 4.34 4.26 0.57", "151 (InGaZn) 1.80 2.10 4.67 4.33 4.88 4.67 0.57", "152 (In3Zn) 1.99 2.31 1.76 1.72 1.86 1.76 0.71", "153 (InGaZn2) 1.89 2.46 -2.19 -2.08 -2.33 -2.20 0.86", "154 (InGaZn2) 1.90 2.12 2.16 2.05 2.27 2.17 0.13", "155 (InGaZn2) 1.98 2.13 -2.35 -2.13 -2.50 -2.34 0.67", "156 (InGaZn) 1.88 2.03 6.26 5.87 6.49 6.26 0.47", "157 (In3Zn) 2.02 2.31 -2.43 -2.28 -2.61 -2.43 0.36", "158 (GaZn2) 1.84 1.99 3.74 3.45 3.92 3.74 0.44", "159 (In2GaZn) 2.02 2.16 2.19 -1.98 2.32 2.18 0.93", "160 (In2Zn2) 1.95 2.21 1.38 1.34 1.49 1.38 0.61"], "mean_size_of_C_Q_MHz": {"all": {"r²SCAN": 3.36, "LAK": 3.13, "HSE06": 3.52, "semicore r²SCAN": 3.36}, "the 39 with 3 metals": {"r²SCAN": 4.5, "LAK": 4.16, "HSE06": 4.73, "semicore r²SCAN": 4.51}, "the 52 with 4 metals": {"r²SCAN": 2.5, "LAK": 2.36, "HSE06": 2.62, "semicore r²SCAN": 2.49}}}, "run_times": ["r²SCAN ground state, with core levels and field gradients, in VASP (161 atoms): 481 s on 16 vCPUs (Intel Xeon).", "LAK ground state, with core levels and field gradients, in VASP (161 atoms): 859 s on 16 vCPUs (Intel Xeon).", "HSE06 ground state, with core levels and field gradients, in VASP (161 atoms): 1,785 s on 16 vCPUs (Intel Xeon).", "semicore r²SCAN ground state, with core levels and field gradients, in VASP (161 atoms): 3,091 s on 16 vCPUs (AMD EPYC)."]}